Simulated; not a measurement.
{"formula": "BaYbI4", "space_group": "P2/m", "property": "refractive index and optical absorption", "method": {"name": "r²SCAN with spin–orbit coupling, by independent particles, with the shift that would give HSE06's gap without the coupling, and without excitons, local fields or phonons", "program": "dft", "known_error": "We have no test on compounds of ytterbium, and in our tests on 54 other crystals with direct gaps over 1.2 eV, it missed the refractive index measured below the gap by 3% on average."}, "notes": ["Each transition is smeared by 0.1 eV, which limits how well an onset is placed.", "HSE06 puts ytterbium's filled 4f levels too high, so a gap that starts from them is too narrow, and far too narrow with the coupling.", "The remaining notes are on the crystal's structure and ground state.", "r²SCAN binds trivalent Yb too weakly, by about 0.6 eV for each Yb atom beyond its usual error, and divalent YbCl₂ by 0.4, in our tests against measurement.", "r²SCAN puts ytterbium's filled 4f states too high, so the real gap may be much wider than r²SCAN's.", "The ground state's two gaps alone don't show whether spin–orbit coupling has inverted the bands.", "With spin–orbit coupling a gap in r²SCAN+rVV10 is usually too narrow, unless the bands are inverted, so it needn't be nearer the real one than the gap without."], "caution": "Some of these results are doubtful; see the notes after them.", "values": {"refractive_index_at_long_wavelengths": 1.88, "electronic_permittivity": 3.54, "refractive_index_at_589_nm": 2.01, "refractive_index_at_589_nm_by_polarisation": {"perpendicular to the bc plane": 1.88, "along b": 2.05, "along c": 2.08}, "birefringence_at_long_wavelengths": 0.098, "birefringence_at_589_nm": 0.199, "abbe_number": null, "onset_of_direct_absorption_at_1_per_μm_eV": 2.3, "onset_above_band_gap_eV": 0.0, "onset_of_direct_absorption_at_10_per_μm_eV": 6.37, "direct_absorption_at_589_nm_per_μm": 0, "efficiency_of_an_ideal_solar_cell_0.5_μm_thick_by_direct_absorption_percent": 16.1}, "structure": {"cell": {"a": 7.416, "b": 4.707, "c": 8.358, "beta": 110.85}, "sites": [["Ba", "1a", 0, 0, 0], ["Yb", "1f", 0, 0.5, 0.5], ["I", "2m", 0.2522, 0, 0.7238], ["I", "2n", 0.2614, 0.5, 0.2809]], "relaxed_in": "r²SCAN+rVV10", "starting_structure": "a calculated one from the Alexandria database"}, "ground_state": {"method": "r²SCAN+rVV10", "program": "dft", "energy_above_hull_meV_per_atom": 74, "magnetic_order": "none"}, "notes_on_the_results": {"notes": ["The shift to HSE06's gap, of 2.12 eV, is probably set by d or f levels. It would then be false for the other transitions, and this spectrum far from the real one.", "Every transition is moved up by 2.12 eV, which without the coupling would make the least direct gap 2.79 eV, as in HSE06. The coupling narrows r²SCAN's least direct gap by 0.49 eV, to 0.18 eV, which the shift makes 2.30 eV. It narrows r²SCAN's band gap by 0.49 eV, and the same change turns the 2.79 eV in HSE06 into 2.30 eV.", "Some polarisation reaches 1 per μm at 2.30 eV, and at 2.41 eV all of them do, a spread of 0.11 eV. The first polarisation lies along b and the last nearly perpendicular to the bc plane, 90° apart.", "Up to 9 eV, the mean ε₂, smoothed by 0.1 eV, has peaks of 0.93 at 2.7 eV and 0.43 at 4.7 eV.", "The mean index rises by 0.0633 from 656 to 486 nm, for an Abbe number of 15.9, which doesn't count, since the crystal absorbs at or near those wavelengths.", "Sunlight (AM1.5G) offers 8.9 mA/cm² above the band gap of 2.30 eV, of which a film 500 nm thick on a mirror, with no reflection at its front, absorbs 8.7. With only the radiative loss of a perfect absorber with that gap, a film's efficiency would be 16.1%. That is as uncertain as the absorption near the edge.", "Without the coupling, by the same functional and shift, absorption would reach 1 per μm at 2.84 eV, which is 0.05 eV above its band gap of 2.79 eV; the spread between polarisations would be 0.26 eV; the index at 589 nm would be 1.90; the Abbe number would be 15.4; a film's efficiency would be 6.4%.", "Local fields would lower the index and the absorption most for light polarised perpendicular to its layers. In our tests on four layered semiconductors, that index less the one within the layers was 0.2 to 0.6 too high, so a large birefringence may be half the real one, and a small one many times too small or of the wrong sign. The shift exceeds the unshifted direct gap with the coupling, so the strength of the absorption near the edge is uncertain. r²SCAN misplaces the f levels of Yb, so the transitions from or to them are unreliable.", "HSE06's own gap with the coupling is 2.18 eV, where this spectrum takes 2.30.", "The remaining notes are on the crystal's structure and ground state.", "Another structure of this formula, one built by analogy in space group C2/c, lies 8 meV per atom below the crystal."]}, "run_times": {"this_property": ["r²SCAN single point, 2 runs (6 atoms): 10 s (36 k-points) and 22 s (144 k-points) on 4 vCPUs (Intel Xeon).", "r²SCAN single point with band energies (6 atoms, 96 k-points, bands at 162 k-points): 11 s on 16 vCPUs (Intel Xeon).", "r²SCAN single point with band energies (6 atoms, 96 k-points, bands at 5 k-points): 39 s on 4 vCPUs (Intel Xeon).", "HSE06 single point with band energies (6 atoms, 54 k-points, bands at 7 k-points): 3.1 min on 16 vCPUs (Intel Xeon).", "r²SCAN+SOC single point with band energies (6 atoms, 54 k-points, with a search for the band edges over many further k-points): 28 s on 16 vCPUs (Intel Xeon).", "r²SCAN+SOC single point with independent-particle optics (6 atoms, 160 k-points, 1,280-point k-mesh for the optics, 112 empty bands): 76 min on 16 vCPUs (Intel Xeon).", "r²SCAN single point with independent-particle optics (6 atoms, 160 k-points, 1,280-point k-mesh for the optics, 107 bands): 38 s on 16 vCPUs (AMD EPYC).", "r²SCAN single point with independent-particle optics (6 atoms, 120 k-points, 60-point k-mesh for the optics, 107 bands, k·p interpolation between the k-points): 1.8 min on 4 vCPUs (Intel Xeon).", "Together these used 22 vCPU-hours."]}}